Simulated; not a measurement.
{"step": "Mo(OH)* + H* → Mo* + H2O*", "face": "Mo(110)", "about": "Part of a network of reactions for the thermal atomic layer deposition of Mo on itself. The slab was cut from the crystal at rev-vdW-DF2's lattice (a = 3.149 Å), and is 6.7 Å thick, with its lowest 50% of atoms held. In rev-vdW-DF2's tests of this slab with Cl, CO and an adatom, a finer k-mesh than the energies' moved an energy of adsorption by up to 0.03 eV (1.5%), a wider cell (where the site was the same) by 0.02 eV (0.8%), and more held layers by 0.02 eV (0.9%), where the percentages are of those energies' mean size. ", "method": "Plane-wave PAW DFT in our DFT code. rev-vdW-DF2 made the structures and vibrations, from starts that learned potentials proposed, and r²SCAN+rVV10, optB88-vdW and RPBE are single points on those structures. optB88-vdW is close kin to rev-vdW-DF2, so their agreement shows little, and RPBE has no dispersion, so it binds large fragments too weakly. A star marks what is adsorbed. Each fragment is alone in its cell on a clean face, where a film that grows is crowded and rough. Energies are electronic, with no zero-point energy unless they say so. The slab is Mo64, with its lowest 32 atoms held, in a cell of 1.12 nm² by 25 Å, with a dipole correction. Its k-mesh is 2×2 shifted for structures and 3×3 for energies, which are extrapolated from a Gaussian smearing of 0.2 eV. Each energy had a search for lower electronic states. rev-vdW-DF2's also tested for a magnet, and the other methods have spin only where it found one. Wavenumbers are with the slab held still, so by the reduced mass the stretch of a bond to one of its atoms is too low, by up to about half where that atom is much the lighter. Reactants and products are each at their lowest found, and apart, from runs that aren't among those timed here. Atoms count as bonded within 1.22 times the sum of their covalent radii plus 0.1 Å, and hollows of different stacking aren't told apart.", "search": "The learned potential PET-MAD began 36 scans and 80 guesses with the bonds half made, and refined the lowest. Another learned potential climbed from 32 copies of the lowest tops. DFT tried 2 of the lowest paths, and a lower one may exist. Moves between sites and conformers are taken to be faster than the step. One calculator jumped between all these structures, which is the likely cause of any warning on its trajectory's energy.", "known_errors": ["Against 15 barriers of small molecules on Ru, Rh, Ir and NiAl, derived from measurements (three are those of functionals that match molecular beams, one of them RPBE), the mean absolute error was 0.41 eV (46% of the mean size) in rev-vdW-DF2, 0.50 (55%) in r²SCAN+rVV10, 0.35 (39%) in optB88-vdW and 0.16 (18%) in RPBE. On average rev-vdW-DF2 put the 7 from the gas 0.56 eV (77%) too low, the 5 splittings on the surface 0.29 eV (31%) too low and the 3 recombinations 0.28 eV (22%) too high. In rev-vdW-DF2, 29 differences between them of over 0.2 eV (0.87 on average) were 58% off, and 86% had the right sign. So rev-vdW-DF2 missed our pass mark (0.2 eV and 25%, with differences under 50% off and 85% right in sign). RPBE met it. Trends between faces are barely tested. No measured case had a halogen, a precursor or a large ligand, or was on Mo or a silicide.", "In all 26 whole reactions that were checked against tabulated enthalpies (of metal halides, carbonyls and RuO₄), all four methods put the way from the gaseous precursor to the film too far uphill, by a mean 1.6 to 1.9 eV a molecule (47% to 57% of the mean size). Their spread doesn't show this error, and how it's shared among the steps is unknown.", "A random 162 steps were searched again on PET-MAD alone, about three times as hard and from another seed. In rev-vdW-DF2 its top was over 0.1 eV lower (about 14% of a typical barrier) in 24, and that much higher in 11. Only 10 of the lower ones were converged saddles that lead to the products, and those were at most 0.5 eV lower.", "As a test of the program alone, VASP made r²SCAN+rVV10 single points on the same structures for 1099 steps of smaller fragments without spin. Its barriers differed from our DFT code's by a mean 0.004 eV (0.6% of their mean size), and by at most 0.03."], "outcome": "The top is a saddle that was converged on DFT's forces, with a negative curvature along its mode. DFT relaxations from its two sides gave the structures before and after it. Those could stop at 0.05 eV/Å, so either may be a shelf and no true minimum. It's the highest point of a path of several stages, not all of which DFT followed.", "top_above_the_reactants_eV": {"rev-vdW-DF2": 1.42, "r²SCAN+rVV10": 1.52, "optB88-vdW": 1.47, "RPBE": 1.4, "range": "0.12 eV, 8% of their mean size (0.10 eV without RPBE)"}, "reaction_energy_eV": {"rev-vdW-DF2": 1.07, "r²SCAN+rVV10": 1.14, "optB88-vdW": 1.08, "RPBE": 0.92, "range": "0.22 eV, 21% of their mean size (0.07 eV without RPBE)", "signs": "agree"}, "rates": {"about": "By transition-state theory, at kT/h over the highest in free energy of the top and the two sides, with no tunnelling, diffusion or count of equivalent paths. Where two fragments meet, a constant is per site, and is to be multiplied by both coverages. The adsorbate's atoms vibrate harmonically on a rigid slab, with imaginary modes and those under 50 cm⁻¹ raised to that, which understates the entropy of what is loosely bound.", "°C": [200, 300, 400], "forward": {"rev-vdW-DF2_zero_point_change_to_the_top_eV": -0.07, "rev-vdW-DF2_prefactor_over_the_top_at_300_°C_per_s": "2.2e+13", "log10_rate_constant_per_s": {"rev-vdW-DF2": [-1.1, 1.5, 3.3], "r²SCAN+rVV10": [-2.2, 0.6, 2.5], "optB88-vdW": [-1.6, 1.0, 2.9], "RPBE": [-0.9, 1.7, 3.5], "range": [1.3, 1.1, 1.0], "range_without_RPBE": [1.1, 0.9, 0.8]}}, "backward": {"rev-vdW-DF2_zero_point_change_to_the_top_eV": -0.18, "rev-vdW-DF2_prefactor_over_the_top_at_300_°C_per_s": "9.6e+11", "log10_rate_constant_per_s": {"rev-vdW-DF2": [10.2, 10.5, 10.7], "r²SCAN+rVV10": [9.8, 10.2, 10.5], "optB88-vdW": [9.7, 10.2, 10.4], "RPBE": [8.8, 9.4, 9.8], "range": [1.4, 1.1, 0.9], "range_without_RPBE": [0.5, 0.3, 0.3]}}}, "in_rev-vdW-DF2": {"apart": {"Mo(OH)*": "Mo to 4 Mo; O to 1 Mo", "H*": "H to 3 Mo", "Mo*": "Mo to 4 Mo", "H2O*": "O to 1 Mo"}, "along_the_path": {"before": {"eV_against_the_top_on_the_structures_mesh": -1.29, "parting_Mo1–O2_Å": 2.06, "forming_O2–H4_Å": 2.49, "bonded": "Mo to 4 Mo; O to 1 Mo; H to 3 Mo"}, "top": {"eV_against_the_top_on_the_structures_mesh": 0.0, "parting_Mo1–O2_Å": 2.2, "forming_O2–H4_Å": 1.27, "bonded": "Mo to 4 Mo; O to 1 Mo; H to 1 Mo"}, "after": {"eV_against_the_top_on_the_structures_mesh": -0.52, "parting_Mo1–O2_Å": 2.31, "forming_O2–H4_Å": 0.98, "bonded": "Mo to 4 Mo"}}, "at_the_top": {"bonds_to_the_slab_Å": {"Mo1–Mo(s)": [2.37, 2.41, 2.67, 3.07], "O2–Mo(s)": [2.5], "H4–Mo(s)": [2.12]}, "own_bonds_Å": {"Mo1–O2": 2.2, "O2–H3": 0.98}, "bader_charge_e": -0.23, "bader_charges_e": {"Mo1": 0.21, "O2": -1.12, "H3": 0.56, "H4": 0.13}, "work_function_eV": {"clean": 4.84, "with_it": 4.43}, "d_band_centre_of_the_bonded_atoms_when_clean_eV": -0.21, "largest_move_of_a_slab_atom_Å": 0.11, "wavenumbers_cm-1": "1292i 89 96 141 154 228 376 451 547 937 1082 3560", "structure_Å": "Mo1 0.00 0.00 1.81; O2 1.94 -0.76 2.53; H3 2.09 -1.64 2.93; H4 2.86 -0.53 1.69; Mo(s) -1.13 -1.18 0.04; Mo(s) -2.09 1.42 0.07; Mo(s) 1.64 -1.22 0.09; Mo(s) 0.67 1.40 0.02"}}, "run_times": ["a search for a fragment's poses with the learned potential PET-MAD (67 atoms): 101 s on 16 vCPUs (AMD EPYC).", "a search for a step's saddles with the learned potential PET-MAD (68 atoms): 1,670 s on 16 vCPUs (AMD EPYC).", "rev-vdW-DF2 search for a saddle and its ends in our DFT code, with the learned potential PET-MAD choosing the steps (68 atoms): 834 s on 16 vCPUs (AMD EPYC).", "rev-vdW-DF2 relaxation of a slab in our DFT code (64 atoms): 29 s on 16 vCPUs (AMD EPYC).", "rev-vdW-DF2 single point on a slab in our DFT code, with a search for lower electronic states, 3 runs (64 to 68 atoms): 20 to 300 s each on 16 vCPUs (AMD EPYC).", "r²SCAN+rVV10 single point on a slab in our DFT code, with a search for lower electronic states, 2 runs (64 to 68 atoms): 135 to 166 s each on 16 vCPUs (AMD EPYC).", "optB88-vdW single point on a slab in our DFT code, with a search for lower electronic states, 2 runs (64 to 68 atoms): 41 to 51 s each on 16 vCPUs (AMD EPYC).", "RPBE single point on a slab in our DFT code, with a search for lower electronic states, 2 runs (64 to 68 atoms): 33 to 45 s each on 16 vCPUs (AMD EPYC).", "searches for saddles and their ends with a learned potential, and not DFT (68 atoms): 19 s on one shared H100.", "rev-vdW-DF2 force constants of an adsorbate by finite differences in our DFT code (68 atoms): 332 s on 16 vCPUs (AMD EPYC)."]}